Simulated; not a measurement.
{"formula": "Pd8GaTe2", "space_group": "Immm", "property": "orbital make-up of the electronic states", "method": {"name": "r²SCAN, with Löwdin's projections of the states", "program": "our DFT code", "known_error": "In our tests on 61 crystals, our DFT code and VASP agreed within 0.05 eV on a centre and 1 point on a share nine times in ten, but another choice of orbitals often changes a share by 10 to 60% of itself, and typically moves a centre by 0.1 eV, or by 0.3 for an early metal's d and 0.7 for a metal's p."}, "notes": ["Our DFT code projects the states on free atoms' orbitals, made orthogonal by Löwdin's method, and our own script averages over energy, so counts and shares are approximate.", "A shell's centre is the mean energy of the middle 80% of its filled states, over all its element's atoms, and its marks are the means around their 10% and 90% points. Its count includes its share of the bonds, so a formally empty shell has one too.", "Energies are from the Fermi level, and states are counted down to −12 eV, or −17 for Ga 4s, Ga 4p, Te 5s and Te 5p. A shell may have gaps between its marks, so its centre is a mean and needn't be a level. Weight in a distant band can pull a mark far out, and the centre too.", "Densities of states are of both spins, and are converged to about 5%, except beside narrow peaks and in dips. Those at the Fermi level are averaged over about 0.1 eV, so beside a steep edge they take in its tail.", "The rest of the states lies in shells that aren't named, such as most elements' outer s, or in no orbital, as between the atoms. Most metals' empty p shells aren't projected on, so their neighbours' counts and shares take in part of that weight.", "These states are calculated without spin–orbit coupling, which would split Te 5p."], "values": {"filled_shells": {"Pd 4d": {"electrons_per_atom": 9.3, "centre_eV": -2.98, "lower_mark_eV": -5.0, "upper_mark_eV": -1.3}, "Ga 4s": {"electrons_per_atom": 1.2, "centre_eV": -7.05, "lower_mark_eV": -8.4, "upper_mark_eV": -1.5}, "Ga 4p": {"electrons_per_atom": 2.0, "centre_eV": -3.93, "lower_mark_eV": -5.9, "upper_mark_eV": -1.1}, "Te 5s": {"electrons_per_atom": 1.7, "centre_eV": -12.88, "lower_mark_eV": -13.6, "upper_mark_eV": -5.7}, "Te 5p": {"electrons_per_atom": 4.0, "centre_eV": -5.17, "lower_mark_eV": -6.8, "upper_mark_eV": -1.0}}, "states_at_the_fermi_level_per_eV_per_atom": 0.51, "mean_states_per_eV_per_atom_in_ranges_from_the_fermi_level": {"−1.5 to 0 eV": 0.68, "−0.3 to 0 eV": 0.42, "0 to 0.3 eV": 0.55, "0 to 1.5 eV": 0.39}, "shares_at_the_fermi_level_percent": {"Pd 4d": 58, "Te 5p": 25, "Ga 4p": 4, "Te 5s": 2, "Ga 4s": 1, "the rest": 9}, "states_at_the_fermi_level_per_eV_per_atom_of_its_element": {"Pd 4d": 0.41, "Ga 4s": 0.055, "Ga 4p": 0.25, "Te 5s": 0.055, "Te 5p": 0.71}}, "structure": {"cell": {"a": 4, "b": 7.634, "c": 12.135}, "sites": [["Pd", "4g", 0, 0.3013, 0], ["Pd", "4i", 0, 0, 0.1268], ["Pd", "8l", 0, 0.244, 0.3349], ["Ga", "2b", 0, 0.5, 0.5], ["Te", "4j", 0.5, 0, 0.3221]], "relaxed_in": "r²SCAN", "starting_structure": "a calculated one from the Alexandria database"}, "ground_state": {"method": "r²SCAN", "program": "our DFT code", "energy_above_hull_meV_per_atom": 49, "magnetic_order": "none"}, "notes_on_the_results": {"notes": ["Within 1.5 eV of the Fermi level the density of states, per eV and atom and averaged over about 0.1 eV, is highest (1.25) at −1.25 eV. Within 1.5 eV of the Fermi level it is lowest (0.28) at the upper end of that range.", "The remaining notes are on the crystal's structure and ground state.", "Another structure of this formula, one from Alexandria in space group C2/m, lies 28 meV per atom below the crystal."]}, "run_times": {"this_property": ["Our DFT code, r²SCAN single point with density of states (11 atoms, 10×10×10 k-mesh, 19×19×19 k-mesh for the density of states): 2.8 min on 16 vCPUs (Intel Xeon)."]}}